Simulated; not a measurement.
{"formula": "NiP2", "space_group": "C2/c", "property": "relaxed structure and ground state", "method": {"name": "r²SCAN", "program": "ABINIT 10.8.3", "in_general": "The crystal is relaxed with density functional theory in ABINIT, a plane-wave PAW code, using r²SCAN, a meta-GGA functional, with spin. DFT starts from a learned potential's guess (PET-MAD or PET-OMat) where that lies near the starting structure, and from the starting structure too where the guess goes far. A few collinear magnetic orders are tried wherever a moment survives, and the relaxation keeps the starting symmetry unless such an order lowers it. All this is at 0 K, for perfectly ordered crystals, without zero-point energy, spin–orbit coupling, a Hubbard U or long-range dispersion forces. ABINIT's PAW files are the JTH set, which was made with PBE."}, "values": {"volume_Å3_per_atom": 14.73, "density_g_per_cm3": 4.53, "formation_energy_eV_per_atom": -0.415, "band_gap_eV": 0.52, "least_direct_gap_eV": 0.56, "magnetic_order": "none"}, "structure": {"cell": {"a": 6.48, "b": 5.579, "c": 5.599, "beta": 119.12}, "sites": [["Ni", "4c", 0.25, 0.25, 0], ["P", "8f", 0.1951, 0.1152, 0.3334]], "relaxed_in": "r²SCAN", "starting_structure": "a measured one from the Crystallography Open Database", "before_relaxation": {"space_group": "C2/c", "cell": {"a": 6.352, "b": 5.604, "c": 5.621, "beta": 119.62}, "sites": [["Ni", "4c", 0.25, 0.25, 0], ["P", "8f", 0.1995, 0.1153, 0.3361]]}}, "measured": ["Measured at an unlisted temperature: a = 6.352 Å, b = 5.604 Å, c = 5.621 Å and β = 119.62° (Kristallografiya 45, 974, 2000; COD 1526196). The relaxed volume is 1.7% larger. In the measured cell, the relaxed fractional coordinates put every atom within 0.03 Å of its measured place."], "notes_on_the_results": {"notes": ["Relaxed NiP₂: space group C2/c, 6 atoms in the primitive cell, 14.73 Å³ per atom, 4.53 g/cm³", "Neighbours: Ni has 4 P at 2.20 Å [NiP₄ square]. P has 2 Ni at 2.20 Å and 2 P at 2.23 Å. The shortest Ni–Ni distance is 3.08 Å.", "Formation energy: −0.415 eV per atom, from ferromagnetic fcc Ni (space group Fm-3m) and black P (space group Cmce; measured enthalpies start from red P or else from white P, which lies higher).", "Magnetism: no moments survive from a start with parallel spins.", "Band gap (r²SCAN): 0.52 eV, indirect, from a point near k = (0.44, 0.23, −0.41) to a point near k = (0.49, 0, −0.61). The least direct gap is 0.56 eV, at a point near k = (0.51, 0, −0.6). Here k is in the reciprocal axes of the conventional cell."]}, "run_times": {"this_calculation": ["ABINIT, r²SCAN single point, 3 runs (6 atoms): from 2.8 min (60 k-points, spin-polarised, light settings) to 8.5 min (243 k-points) on 16 vCPUs (AMD EPYC), summing to 17 min.", "The learned potential PET-OMat, finite-difference Hessian to precondition DFT's relaxation (6 atoms): 5 s on 4 vCPUs (AMD EPYC).", "ABINIT, r²SCAN relaxation (6 atoms, 120 k-points, 3 steps): 10 min on 16 vCPUs (AMD EPYC).", "ABINIT, r²SCAN single point with band energies (6 atoms, 240 k-points, bands at 606 k-points): 49 min on 16 vCPUs (AMD EPYC).", "Together these used 20 vCPU-hours."]}}